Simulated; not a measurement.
{"formula": "KCuTe", "space_group": "P6_3/mmc", "property": "dielectric response", "method": {"name": "r²SCAN perturbation theory for the field, and r²SCAN+rVV10 finite displacements for the vibrations, at 0 K", "program": "dft", "known_error": "In our tests against measurements, in r²SCAN, electronic permittivities over 5, in transition metals' compounds, were typically 16% too high (12 crystals), and static ones under 20 in those compounds were 13% off (10, mostly measured at room temperature)."}, "notes": ["In our tests on crystals that have gaps under 1.5 eV and no Pb or Bi, the electronic permittivity was up to 40% off.", "Our six compounds of Cu had electronic permittivities 15 to 38% too high.", "The indices and the reflectance, at normal incidence, hold well below the gap and above the vibrations, and the polarisability is by Clausius and Mossotti's relation. A single permittivity is a mean over directions, and the single index and the reflectance follow from the mean electronic permittivity. The principal indices are listed lowest first, and the birefringence is their spread.", "Tensors have x along a and y in the plane of a and b, and a Born tensor is that of the atom at its site's listed position, with a row for each direction of the field.", "The listed frequencies are harmonic, at Γ and transverse, with each degenerate set given once. Stability away from Γ wasn't calculated.", "The values leave out spin–orbit coupling.", "The remaining notes are on the crystal's structure and ground state.", "r²SCAN+rVV10 puts Cu's and Ag's filled d levels too high, so such a compound's gap is typically 0.6 to 1.1 eV too narrow, and can close.", "With spin–orbit coupling a gap in r²SCAN+rVV10 is usually too narrow, so it needn't be nearer the real one than the gap without."], "caution": "Some of these results are doubtful; see the notes after them.", "structure": {"cell": {"a": 4.424, "c": 9.887}, "sites": [["K", "2a", 0, 0, 0], ["Cu", "2c", "1/3", "2/3", 0.25], ["Te", "2d", "1/3", "2/3", 0.75]], "relaxed_in": "r²SCAN+rVV10", "starting_structure": "a measured one from the Crystallography Open Database"}, "values": {"static_permittivity": 8.65, "electronic_permittivity": 6.53, "ionic_permittivity": 2.12, "refractive_index": 2.56, "principal_refractive_indices": [1.989, 2.796, 2.796], "birefringence": 0.806, "reflectance_below_the_gap": 0.191, "electronic_polarisability_Å3_per_formula_unit": 13.0, "static_permittivity_tensor": [[10.1, 0, 0], [0, 10.1, 0], [0, 0, 5.78]], "electronic_permittivity_tensor": [[7.82, 0, 0], [0, 7.82, 0], [0, 0, 3.96]], "born_charges_e": [{"site": "K", "mean": 1.12, "tensor": [[0.99, 0, 0], [0, 0.99, 0], [0, 0, 1.38]]}, {"site": "Cu", "mean": 0.65, "tensor": [[1.09, 0, 0], [0, 1.09, 0], [0, 0, -0.23]]}, {"site": "Te", "mean": -1.77, "tensor": [[-2.08, 0, 0], [0, -2.08, 0], [0, 0, -1.15]]}], "infrared_active_frequencies_cm-1": [91, 106, 140, 183], "permittivity_that_each_adds": [0.01, 0.9, 0.6, 0.61], "other_optical_frequencies_cm-1": [45, 65, 95, 97, 159, 183], "highest_polar_longitudinal_frequency_cm-1": 194}, "ground_state": {"method": "r²SCAN+rVV10", "program": "dft", "energy_above_hull_meV_per_atom": 2, "magnetic_order": "none"}, "notes_on_the_results": {"notes": ["The least direct gap is only 1.12 eV in r²SCAN+rVV10, whose gaps are usually too narrow, so the electronic permittivity and the figures that grow with it may be too large. In our tests r²SCAN's ε∞ was 7% above measurement in GaAs, but 29% in Cu₂O, whose band edge has d states.", "Of the 2.12 that the ions add to the mean permittivity, 0.90 comes from the vibration at 106 cm⁻¹ (kinetic energy 83% K), 0.61 from that at 183 cm⁻¹ (64% Cu and 35% Te) and 0.60 from that at 140 cm⁻¹ (83% K and 14% Te). The polar vibrations' mean frequency, weighted by what each adds and taken over inverse squares, is 128 cm⁻¹.", "The lowest optical vibration's kinetic energy is 65% Te and 35% Cu, and the highest one's 65% Cu and 35% Te.", "The structure's symmetry forbids piezoelectricity."]}, "run_times": {"this_property": ["r²SCAN+rVV10 finite-difference Γ-point phonons with their ground state (6 atoms, 196 k-points): 24 s on 16 vCPUs (AMD EPYC).", "r²SCAN DFPT permittivity and Born charges with their ground state (6 atoms, 196 k-points, 1,014-point k-mesh for the density and further k-points of its own for the field's response): 56 s on 16 vCPUs (AMD EPYC).", "Together these used 21 vCPU-minutes."]}}